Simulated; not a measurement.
{"formula": "Ga3AlO6", "space_group": "R-3", "property": "point defect", "of": {"defect": "Ga on Al's site"}, "method": {"name": "HSE06 supercell at one k-point, with the atoms relaxed from where r²SCAN left them after a search in PBEsol, and corrected for its size, with r²SCAN's changes of energy in a larger supercell of 220 atoms", "program": "VASP 6.6.1, with our DFT code for the band gap and the permittivities, and pydefect 0.10.1 for the correction", "known_error": "This sort of defect wasn't checked systematically, but donors' levels deeper than 0.1 eV were 0.3 eV from measured ones on average, and anion vacancies' 0.5 eV; those tests had no larger supercell and no relaxation in the hybrid."}, "notes": ["Charges from +2 to −2 were calculated, in a supercell of 80 atoms whose images lie 9.9 Å apart. There, at one mean-value k-point, away from Γ, VASP relaxed 25 defect structures with PBEsol, and then, with r²SCAN, the best at each charge that the defect held. A relaxation stops, often at its first step in the second functional, once it is predicted to gain under 4 meV more in the first or 8 meV in the second, and that gain is counted. One that runs out of steps may have up to 50 meV left. The size correction (after Kumagai and Oba) uses a static permittivity of 11.5 to 16.3 by axis.", "An electron that might trap itself beside it wasn't sought.", "The remaining notes are on the crystal's structure and ground state.", "The gap in r²SCAN is typically 20 to 30% too narrow, by our tests."], "caution": "Some of these results are doubtful; see the notes after them.", "values": {"stable_charges": null, "transition_levels": null}, "structure": {"cell": {"a": 4.929, "c": 26.675}, "sites": [["Ga", "6c", 0, 0, 0.0737], ["Ga", "6c", 0, 0, 0.1784], ["Ga", "6c", 0, 0, 0.3213], ["Al", "6c", 0, 0, 0.4258], ["O", "18f", 0.001, 0.2994, 0.3759], ["O", "18f", 0.0109, 0.6955, 0.1246]], "relaxed_in": "r²SCAN", "starting_structure": "an ordered model of a disordered alloy, made by putting other elements into a structure from the Materials Project or the Crystallography Open Database and relaxing it with the learned potential PET-OMat"}, "ground_state": {"method": "r²SCAN", "program": "our DFT code", "energy_above_hull_meV_per_atom": 21, "magnetic_order": "none"}, "notes_on_the_results": {"notes": ["VASP then relaxed the perfect cell and three of the defect's structures in HSE06, on the same lattice. The perfect cell's atoms hardly moved. The valence-band top is the perfect cell's highest level, moved by r²SCAN's step from its k-point to the true top. The gap of 5.29 eV is HSE06's by our DFT code on r²SCAN's structure, plus the 0.01 eV by which relaxing widened it at the cell's k-point.", "With r²SCAN, VASP also relaxed the states that are stable or nearly so in a larger supercell, of 220 atoms whose images lie 13.0 Å apart, and corrected them likewise. That changed their energies by +0.06 eV at +2, +0.02 eV at +1 and 0.00 eV at 0. HSE06 wasn't run in that cell, and its energies at those charges are given the same changes.", "Its levels in HSE06 aren't settled, since the study in r²SCAN, with self-interaction taken out, traps a hole on it, and the hybrid binds it less than that study does, and by under 0.6 eV if at all, starting from a structure from that study.", "Counting from the valence-band top, the study from r²SCAN's energies, in HSE06's gap of 5.28 eV on r²SCAN's structure, has (+1/0) at 0.58 eV. That study's energy at a charge of +1 isn't plain r²SCAN's, whose self-interaction tends to spread a carrier. The trapped hole's energy is taken from its orbital, as calculated in the same structure without that carrier. Not all of that study's levels are settled.", "These further numbers aren't settled. By HSE06's own states, at +2, +1 and 0, the metastable (+1/0) lies 0.17 eV above the valence-band top, and (+2/0) lies 0.24 eV above the valence-band top."]}, "run_times": {"this_property": ["Our DFT code, r²SCAN single point (20 atoms, 50 k-points): 4 s on 4 vCPUs (AMD EPYC).", "Our DFT code, HSE06 single point with band energies (20 atoms, 32 k-points, bands at 2 k-points): 32 s on 16 vCPUs (AMD EPYC).", "Our DFT code, r²SCAN single point with band energies (20 atoms, 108 k-points, bands at 4 k-points): 10 s on 4 vCPUs (AMD EPYC).", "Our DFT code, r²SCAN DFPT Γ-point phonons, permittivity and Born charges with their ground state (20 atoms, 50 k-points, further k-points of its own for the field's response): 22 s on 16 vCPUs (AMD EPYC).", "pydefect, finite-size charge corrections, 32 runs: 2 to 4 s each on 4 vCPUs, summing to 73 s.", "Its runs, timed or not, include those on the perfect crystal, and the semilocal search for the defect's structures."]}}